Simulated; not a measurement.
{"formula": "Ti5Rh4Pd", "space_group": "Pmmm", "property": "Bader charges", "method": {"name": "r²SCAN, with Bader's analysis of the density", "program": "our DFT code", "known_error": "In our tests on over 100 crystals, our DFT code's and VASP's mean charges of an element differed by 0.01 e in the median, and by about 0.3 e at most, in perchlorates, where our DFT code's match a calculation with all the electrons."}, "notes": ["Sites are numbered by element in the order of the structure's list, and are given only where an element's atoms differ by 0.05 e or more.", "A Bader charge is not an oxidation state: in a salt it's usually smaller, and in an alloy it also counts how the atoms share the space.", "Our own script averages the atoms' charges, and gives any maximum of the density on a bond between two like atoms of a non-metal or metalloid to those atoms.", "Electrons between the atoms, as in an electride, count as an atom's unless the density has a maximum there.", "The remaining notes are on the crystal's structure and ground state.", "r²SCAN can give a metal moments that are too large, or that the real one lacks, and can choose the wrong order."], "structure": {"cell": {"a": 2.929, "b": 5.903, "c": 17.254}, "sites": [["Ti", "2m", 0, 0.2332, 0], ["Ti", "4u", 0, 0.2396, 0.3925], ["Ti", "4u", 0, 0.2628, 0.1963], ["Rh", "2s", 0.5, 0, 0.1087], ["Rh", "2s", 0.5, 0, 0.2864], ["Rh", "2t", 0.5, 0.5, 0.0898], ["Rh", "2t", 0.5, 0.5, 0.299], ["Pd", "1d", 0.5, 0, 0.5], ["Pd", "1h", 0.5, 0.5, 0.5]], "relaxed_in": "r²SCAN", "starting_structure": "a calculated one from the Alexandria database"}, "values": {"mean_charges_e": {"Ti": 1.4, "Rh": -1.44, "Pd": -1.23}, "charges_of_unlike_sites_e": {"Ti1": 1.42, "Ti2": 1.34, "Ti3": 1.44, "Rh1": -1.45, "Rh2": -1.42, "Rh3": -1.42, "Rh4": -1.48, "Pd1": -1.27, "Pd2": -1.18}, "mean_basin_volumes_Å3": {"Ti": 9.9, "Rh": 19.8, "Pd": 20.6}}, "ground_state": {"method": "r²SCAN", "program": "our DFT code", "energy_above_hull_meV_per_atom": 22, "magnetic_order": "antiferromagnetic"}, "notes_on_the_results": {"notes": ["The remaining notes are on the crystal's structure and ground state.", "The crystal's relaxation began in space group P4/mmm with 10 atoms in the primitive cell, and didn't keep that symmetry.", "Against the structure on which the magnetic orders were first compared, the lowest one's relaxation shifts atoms by up to 0.25 Å."]}, "run_times": {"this_property": ["Our DFT code, r²SCAN single point with Bader charges (40 atoms, 144 k-points, spin-polarised): 3.6 min on 16 vCPUs (AMD EPYC)."]}}